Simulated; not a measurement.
{"property": "migration barrier, by several methods", "host": "SiC", "host_structure": "3C", "defect": "interstitial Ga", "charge": 3, "unpaired_electrons": 0, "definition": "The highest point of the lowest path that was found on which the guest can travel without end in at least one direction, counted from the defect's lowest form (a form is a relaxed local minimum), at a fixed charge and spin. As for diffusion in equilibrium, the path needn't pass through that form, though a guest that starts there has to get out of it first. The guest may take a host atom's site while that atom stays beside it (within 3.3 Å for the lowest form, unless the path has a lower one, and about 4.7 Å on the way, or 0.3 Å more in the larger cell). It leaves out the energy to form the defect, and any trapping at others. That path is r²SCAN's, for travel in all three dimensions. A rough first look in r²SCAN tried the charges +3 and +1, and set aside +1, for which it had no lowest form that held its carriers. This one was taken as the only one left. It needn't be the stable one at a given Fermi level.", "in_every_method": "The structures are r²SCAN's, in fixed supercells on the host's r²SCAN lattice, and the other methods' values are at those. A method shares the doubts of those that it builds on. There is no zero-point, thermal or spin–orbit term, and the two functionals have no added dispersion term. The values are for supercells with no spin polarisation, and a state with opposite moments on two parts of the defect can be lower. A charged cell has a uniform background, and no correction, which would nearly cancel in a barrier.", "check_against_measurements": "Only the two functionals were set against measurements of anything like this defect. The search can miss a lower form or path, which no later method would mend, and a measured barrier can include trapping or be along a harder direction.", "methods": [{"method": "r²SCAN", "program": "dft", "how": "Plane-wave PAW DFT, on the host's r²SCAN lattice, with the supercell fixed and all atoms free. Forms were relaxed from many starts and joined by climbing-image elastic bands, in r²SCAN at 420 eV, in 128 sites with one mean-value k-point. The search then went on from its low forms and hops in 250 sites with one mean-value k-point. In all it took 83 relaxations and 67 bands in r²SCAN. r²SCAN's barrier is from single points on the deciding structures, at 520 eV with 2×2×2 k-points. Those runs were made earlier, and aren't among the times below.", "known_error": "It missed 10 loosely measured barriers of interstitials, most in nitrides, by 0.43 eV on average (at worst 1.15 too low).", "barrier_eV": 2.74}, {"method": "HSE06", "program": "dft", "how": "r²SCAN's value, plus the change from r²SCAN to HSE06 in self-consistent single points, in 128 sites at 520 eV with one mean-value k-point.", "known_error": "With its own structures it did about as well as r²SCAN on those.", "barrier_eV": 2.81}, {"method": "RPA+ on r²SCAN's orbitals", "program": "dft", "how": "r²SCAN's value, plus the change from r²SCAN to exact exchange with random-phase correlation and a local short-range correction, evaluated once on r²SCAN's orbitals. That is for the whole cell of 128 sites at 500 eV, without the cores' correlation, at the one k-point (½, ½, 0).", "known_error": "It wasn't checked on this sort of defect, and was no nearer than r²SCAN to other guests' measured barriers. Another k-point moved its change by up to 0.24 eV in a test with a small gap, and by 0.03 or less in four others.", "barrier_eV": 2.66, "each_run_with_its_scf": ["22.8 minutes on 32 vCPUs, with 24 GiB", "20.9 minutes on 32 vCPUs, with 24 GiB"]}, {"method": "RPA+ on HSE06's orbitals", "program": "dft", "how": "HSE06's value, plus the change from HSE06 to exact exchange with random-phase correlation and a local short-range correction, evaluated once on HSE06's orbitals. That is for the whole cell of 128 sites at 500 eV, without the cores' correlation, at the one k-point (½, ½, 0).", "known_error": "It wasn't checked on this sort of defect, and was no nearer than r²SCAN to other guests' measured barriers. Other k-points moved its change by up to 0.05 eV in five hops in Si and Ge.", "barrier_eV": 2.65, "each_run_with_its_scf": ["28.0 minutes on 32 vCPUs, with 38 GiB", "28.8 minutes on 32 vCPUs, with 38 GiB"]}, {"method": "CCSD(T) embedded in RPA+", "program": "dft", "how": "The value in RPA+ on HSE06's orbitals, plus the change when coupled cluster with singles, doubles and perturbative triples replaces it for 66 electrons on and around 1 Ga, 3 Si and 7 C, in the same cell and at the same k-point. It keeps about 8 to 11 virtual natural orbitals for each occupied one, with an MP2 correction for more. The rest of the crystal stays in RPA+.", "known_error": "It wasn't checked on this sort of defect, and was no nearer than r²SCAN to other guests' measured barriers. A larger region or more virtual orbitals moved it by up to 0.03 eV in five simple closed-shell hops.", "doubts": ["Some of these results are doubtful; see the notes after them."], "barrier_eV": 2.71, "each_run_with_its_scf_and_rpa": ["73.3 minutes on 60 vCPUs, with 51 GiB", "52.0 minutes on 60 vCPUs, with 51 GiB"], "notes_on_the_results": {"doubts": ["The region's orbitals weren't clearly set apart from the rest in both structures, so the two regions may not be alike."]}}], "warnings_in_those_runs": {"correlation_precision": "With these settings, the correlated method runs partly below double precision."}, "structures": {"about": "r²SCAN's places in the smaller cell, in Å, of the atoms near the change, at the minimum and then at the saddle, where like atoms are paired by nearness. The saddle needn't lie beside the minimum, so the arrows needn't show a single hop, and an atom's periodic image may be nearer to the guest than the place that is shown. A star marks CCSD(T)'s region.", "unit_cell_ang": [[4.356, 0.0, 0.0], [0.0, 4.356, 0.0], [0.0, 0.0, 4.356]], "supercell_ang": [[0.0, 8.713, 8.713], [8.713, 0.0, 8.713], [8.713, 8.713, 0.0]], "atoms": ["Ga* 0.00 0.00 0.00 → 1.16 0.73 -0.72", "Si* -2.40 0.00 0.00 → -0.62 -0.13 0.11", "C* -1.49 -1.12 1.12 → -1.48 -1.19 1.19", "C* -1.49 1.12 -1.12 → -1.40 1.07 -1.08", "C* -3.50 -1.05 -1.05 → -3.55 -1.10 -1.08", "C* -3.50 1.05 1.05 → -3.55 1.08 1.10", "C* 0.89 -1.18 -1.18 → 0.77 -1.14 -1.10", "C* 0.89 1.18 1.18 → 0.79 1.10 1.14", "C* 2.98 1.09 -1.09 → 3.03 1.12 -1.10", "Si* 1.93 2.20 0.02 → 2.03 2.52 0.11", "Si* 1.93 -0.02 -2.20 → 2.01 -0.11 -2.51", "Si -2.47 -2.39 0.03 → -2.51 -2.23 -0.01", "Si -2.47 0.03 -2.38 → -2.49 -0.02 -2.20", "Si -2.47 -0.03 2.39 → -2.51 0.01 2.22", "Si -2.47 2.39 -0.03 → -2.49 2.20 0.02", "Si -4.82 0.00 0.00 → -4.65 0.00 0.00", "Si -0.26 2.20 -2.20 → -0.31 2.20 -2.21", "C 0.80 3.26 -1.08 → 0.82 3.29 -1.08", "C 0.80 1.08 -3.26 → 0.82 1.08 -3.29", "Si 1.93 -2.20 -0.02 → 1.91 -2.21 0.02", "Si 1.93 0.02 2.20 → 1.91 -0.02 2.21", "Si -0.26 -2.20 2.20 → -0.28 -2.22 2.22", "Si -0.26 -2.20 -2.20 → -0.33 -2.21 -2.22", "Si -0.26 2.20 2.20 → -0.32 2.22 2.20", "C 2.98 -1.09 1.09 → 2.97 -1.07 1.08", "Si 4.07 0.00 0.00 → 4.11 -0.01 0.02"]}, "run_times": ["r²SCAN single point, in the DFT code, 2 runs (129 atoms): 11 s each on 16 vCPUs (AMD EPYC).", "HSE06 single point, in the DFT code, 2 runs (129 atoms): 43 to 60 s each on 16 vCPUs (AMD EPYC).", "RPA+ single point on r²SCAN's orbitals, in the DFT code, 2 runs (129 atoms): 1,259 to 1,369 s each on 32 vCPUs (AMD EPYC).", "RPA+ single point on HSE06's orbitals, in the DFT code, 2 runs (129 atoms): 1,681 to 1,731 s each on 32 vCPUs (AMD EPYC).", "CCSD(T) within RPA+ single point on HSE06's orbitals, in the DFT code, with no result, 2 runs (129 atoms): 2,646 to 2,983 s each on 32 vCPUs (AMD EPYC).", "CCSD(T) within RPA+ single point on HSE06's orbitals, in the DFT code, 2 runs (129 atoms): 3,124 to 4,402 s each on 60 vCPUs (AMD EPYC, Intel Xeon)."]}